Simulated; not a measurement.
{"formula": "SrTe", "space_group": "Fm-3m", "property": "band gap under pressure", "method": {"name": "r²SCAN+rVV10, from cells of slightly less and more volume with the shape and atoms relaxed, at 0 K", "program": "dft", "known_error": "In our tests of r²SCAN on nine mostly stiff crystals without moments, the gap's dE/d ln V was on average 1.0 eV from the measured one and its dE/dP 7 meV per GPa, though a soft crystal's error per GPa can be many times that."}, "notes": ["The slopes leave out spin–orbit coupling, which can change them.", "The remaining notes are on the crystal's structure and ground state.", "The gap in r²SCAN+rVV10 is typically 20 to 30% too narrow, by our tests.", "With spin–orbit coupling a gap in r²SCAN+rVV10 is usually too narrow, so it needn't be nearer the real one than the gap without."], "structure": {"cell": {"a": 6.666}, "sites": [["Sr", "4a", 0, 0, 0], ["Te", "4b", 0.5, 0.5, 0.5]], "relaxed_in": "r²SCAN+rVV10", "starting_structure": "a calculated one from the Materials Project"}, "values": {"gap_slope_with_pressure_meV_per_GPa": -69.1, "gap_slope_with_log_volume_eV": 2.53, "least_direct_gap_slope_with_log_volume_eV": 1.82, "hydrostatic_bulk_modulus_GPa": 36.7}, "measured": ["The measured bulk modulus is 39.5 GPa (quoted by Pozhivatenko, Ukrainian Journal of Physics, 2020).", "Crystals usually soften as they warm, so a modulus that is measured at room temperature tends to lie below the true one at 0 K.", "Measured: bulk modulus 40 GPa (powder, high-pressure X-ray diffraction).", "Measured: bulk modulus 40 GPa."], "ground_state": {"method": "r²SCAN+rVV10", "program": "dft", "energy_above_hull_meV_per_atom": 0, "band_gap_eV": 2.08, "band_gap_with_spin_orbit_eV": 1.81, "magnetic_order": "none"}, "notes_on_the_results": {"notes": ["With 2% less and more volume (steps of 0.02 in ln V), and the shape and atoms relaxed, the pressure changes by +0.76 and −0.70 GPa, which is a bulk modulus of 36.7 GPa.", "The r²SCAN+rVV10 gap changes by −52 meV when squeezed and by +49 meV when stretched, so dE/d ln V is 2.53 eV and dE/dP is −69.1 meV per GPa.", "The least direct gap changes by −38 meV when squeezed and by +35 meV when stretched, so its dE/d ln V is 1.82 eV and its dE/dP is −49.7 meV per GPa."]}, "run_times": {"this_property": ["r²SCAN+rVV10 relaxation in a fixed cell, 3 runs (2 atoms, 8×8×8 k-mesh, 1 step): 3 to 6 s each on 4 vCPUs (AMD EPYC), summing to 12 s.", "r²SCAN+rVV10 single point with band energies, 3 runs (2 atoms, 5×5×5 k-mesh, bands at 20 k-points): 2 to 3 s each on 4 vCPUs (AMD EPYC), summing to 7 s.", "Together these used 76 vCPU-seconds."]}}